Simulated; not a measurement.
{"material": "amorphous Si₄₄Te₅₆", "nominal_atomic_percent": {"Si": 44.0, "Te": 56.0}, "how_its_cells_were_made": "A learned potential (a NEP) cooled 6 melts of about 100 atoms (starting temperature 1200 K) at 0.7 K/ps, under 0.3 GPa, and another, PET-MAD, annealed them. VASP, in r²SCAN+rVV10 without spin, then relaxed each glass's atoms and volume at 0 K. The melts were cooled under a load, which was chosen to bring six trial glasses near their measured densities. So fast a quench leaves more disorder than a real glass has, and the composition may really crystallise or unmix.", "cell": "Number 1 of 6. One cell's values scatter about the glass's.", "atoms_in_the_cell": {"Si": 44, "Te": 56}, "structure": {"method": "A learned potential's quench, last relaxed in r²SCAN+rVV10 by our DFT code.", "cubic_cell_side_angstrom": 14.841, "positions_angstrom": {"Si": [[3.2, 2.28, 0.43], [4.36, 13.13, 12.69], [10.08, 1.07, 7.88], [13.07, 11.08, 2.6], [9.24, 0.0, 4.5], [7.04, 9.44, 11.97], [5.43, 2.57, 1.04], [12.98, 4.24, 9.83], [7.69, 0.1, 13.9], [1.85, 14.81, 3.29], [1.49, 1.91, 2.0], [12.21, 9.15, 3.75], [1.39, 12.91, 2.0], [5.03, 8.52, 1.73], [10.35, 7.85, 3.15], [5.19, 7.08, 9.62], [7.63, 11.26, 13.36], [0.25, 13.19, 14.82], [4.87, 7.55, 7.33], [7.36, 13.84, 1.15], [6.1, 0.67, 2.33], [4.44, 11.52, 14.6], [4.37, 5.74, 4.77], [8.92, 8.73, 14.77], [3.61, 12.23, 1.84], [10.61, 7.41, 0.86], [13.66, 7.34, 9.39], [13.64, 11.42, 6.02], [12.83, 5.46, 3.52], [14.37, 1.98, 0.7], [11.42, 1.45, 9.82], [4.53, 6.29, 2.51], [12.3, 4.36, 1.47], [4.91, 8.77, 11.3], [4.57, 2.13, 12.01], [14.05, 10.54, 9.62], [5.92, 11.1, 8.85], [0.53, 10.89, 2.75], [7.23, 9.42, 1.46], [6.64, 11.59, 0.59], [6.22, 1.94, 13.71], [1.63, 3.81, 3.33], [3.6, 9.34, 0.06], [5.8, 3.79, 10.67]], "Te": [[12.8, 8.11, 0.05], [9.02, 12.67, 5.67], [14.07, 10.51, 12.1], [9.33, 13.51, 8.32], [10.1, 4.96, 0.41], [8.19, 7.4, 12.77], [13.92, 12.65, 8.25], [6.45, 5.94, 6.17], [12.73, 12.47, 0.46], [3.25, 12.91, 7.36], [12.51, 5.75, 7.84], [9.6, 13.54, 2.33], [11.79, 9.73, 6.2], [10.91, 3.55, 11.1], [13.84, 1.94, 9.17], [8.39, 2.91, 7.59], [1.18, 9.23, 0.9], [14.21, 4.35, 14.66], [8.07, 10.17, 9.76], [3.68, 5.12, 10.05], [3.58, 0.04, 10.94], [12.18, 1.85, 1.94], [3.67, 3.3, 4.72], [5.97, 13.41, 7.9], [12.94, 13.06, 4.22], [4.22, 10.25, 3.43], [2.76, 3.53, 13.16], [11.22, 1.26, 5.62], [6.45, 4.85, 1.66], [0.71, 8.81, 8.57], [1.03, 10.45, 5.21], [2.69, 7.0, 6.14], [14.41, 5.8, 11.22], [7.02, 13.34, 11.99], [2.24, 5.65, 1.67], [14.69, 0.48, 13.56], [10.51, 5.73, 4.56], [11.96, 9.14, 10.08], [10.2, 0.61, 13.65], [2.87, 0.81, 7.15], [1.54, 11.91, 13.03], [4.36, 14.06, 3.68], [7.46, 1.75, 4.17], [10.99, 14.23, 11.31], [7.38, 3.9, 12.66], [5.37, 9.95, 6.72], [0.7, 0.24, 5.54], [3.94, 14.67, 14.82], [10.05, 10.81, 13.83], [8.27, 9.19, 3.77], [6.33, 1.89, 9.09], [7.42, 5.98, 9.65], [14.16, 7.55, 3.88], [3.93, 10.99, 10.48], [14.44, 3.99, 4.86], [3.38, 7.7, 12.97]]}}, "density": {"method": "The volume that VASP's r²SCAN+rVV10 gave after the learned potential's quench.", "known_error": "It was about 4% under the measured density in 32 chalcogenide glasses and films.", "g_per_cm3": 4.26}, "thermal_conductivity": {"method": "Calculated by the harmonic theory of Allen and Feldman, in r²SCAN+rVV10 without spin, by our plane-wave PAW DFT code. That relaxed the cell's atoms again at its volume, to 0.003 eV/Å, and found its force constants by perturbation theory, at 300 eV and Γ. They were interpolated to 4×4×4 wavevectors, with the long-ranged forces of the Born charges. A mode's diffusivity sums its couplings to the others by the heat flux, and we gave that sum's delta function a Gaussian's standard deviation of 0.42 meV, which is four spacings of the lower half of the modes. The modes have Bose–Einstein statistics, and the structure is frozen at every temperature. Anharmonicity, the long free paths of sound waves, any electrons' heat and a film's interfaces are left out.", "known_error": "It usually reads low, and it failed its check on changes. For about 35 chalcogenide glasses and films at room temperature, it gave a median of about 0.75 of the measured value, and 0.6 to 1.15 for eight in ten. Most bulk selenides read about 0.7, as did Ge₂Sb₂Te₅, the best-measured film, while one laboratory's films and two Te-rich glasses mostly read high. It followed the changes among bulk Ge–Ga–Se glasses, but among like tellurides it did worse than assuming none. Other temperatures are unchecked, and many such glasses soften or crystallise below 600 K.", "at_300_k_w_per_m_k": 0.134, "along_x_y_and_z_at_300_k_w_per_m_k": [0.119, 0.157, 0.125], "by_temperature_w_per_m_k": {"100 K": 0.115, "150 K": 0.124, "200 K": 0.129, "250 K": 0.132, "300 K": 0.134, "400 K": 0.136, "500 K": 0.136, "600 K": 0.137}}, "dielectric_response": {"method": "Perturbation theory in r²SCAN+rVV10 by our DFT code, on one shifted k-point, with the ions' part from the harmonic modes at Γ. One soft mode can dominate that part in a cell.", "known_error": "These weren't checked against measurements, and defect levels in a quenched cell's gap can inflate them. In 99 chalcogenide cells the electronic constant was a median 6% above that of a method in VASP, and the static one 9%. In this cell, the program warned that the k-points may be too few for this response.", "electronic_dielectric_constant": 10.1, "static_dielectric_constant": 16.1, "mean_born_charges_e": {"Si": 1.23, "Te": -0.97}}, "run_times": ["r²SCAN+rVV10 relaxation, perturbation theory with a field and Allen–Feldman sums in our DFT code (100 atoms): 953 s on 16 vCPUs (AMD EPYC)."]}